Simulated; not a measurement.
{"formula": "KCuMnSe2S", "space_group": "Cmcm", "property": "orbital make-up of the electronic states", "method": {"name": "r²SCAN, with Löwdin's projections of the states", "program": "our DFT code", "known_error": "In our tests on 61 crystals, our DFT code and VASP agreed within 0.05 eV on a centre and 1 point on a share nine times in ten, but another choice of orbitals often changes a share by 10 to 60% of itself, and typically moves a centre by 0.1 eV, or by 0.3 for an early metal's d and 0.7 for a metal's p."}, "notes": ["Our DFT code projects the states on free atoms' orbitals, made orthogonal by Löwdin's method, and our own script averages over energy, so counts and shares are approximate.", "A shell's centre is the mean energy of the middle 80% of its filled states, over all its element's atoms, and its marks are the means around their 10% and 90% points. Its count includes its share of the bonds, so a formally empty shell has one too.", "Energies are from the Fermi level, and states are counted down to −12 eV, or −17 for K 3p, Se 4p and S 3p. A shell may have gaps between its marks, so its centre is a mean and needn't be a level. Weight in a distant band can pull a mark far out, and the centre too.", "Densities of states are of both spins, and are converged to about 5%, except beside narrow peaks and in dips. Those at the Fermi level are averaged over about 0.1 eV, so beside a steep edge they take in its tail.", "The empty d shell of K isn't projected on, though those of Ca, Sr and Ba are. So the other atoms' figures take in part of that weight, and can read up to about a fifth higher than they would beside one of those three.", "The rest of the states lies in shells that aren't named, such as most elements' outer s, or in no orbital, as between the atoms. Most metals' empty p shells aren't projected on, so their neighbours' counts and shares take in part of that weight.", "These states are calculated without spin–orbit coupling, which would split Se 4p.", "The remaining notes are on the crystal's structure and ground state.", "Without a U, r²SCAN can turn an insulating sulfide or selenide with moments into a metal, as r²SCAN did GaV₄S₈ in our tests, though most such metals had no gap in HSE06 either.", "r²SCAN can give a metal moments that are too large, or that the real one lacks, and can choose the wrong order."], "structure": {"cell": {"a": 3.7, "b": 14.152, "c": 9.939}, "sites": [["K", "4c", 0, 0.2606, 0.25], ["Cu", "4c", 0, 0.5396, 0.25], ["Mn", "4a", 0, 0, 0], ["Se", "8f", 0, 0.3794, 0.5397], ["S", "4c", 0, 0.9482, 0.25]], "relaxed_in": "r²SCAN", "starting_structure": "a calculated one from the Open Quantum Materials Database"}, "values": {"filled_shells": {"K 3p": {"electrons_per_atom": 6.0, "centre_eV": -14.03, "lower_mark_eV": -14.3, "upper_mark_eV": -13.6}, "Cu 3d": {"electrons_per_atom": 9.6, "centre_eV": -2.53, "lower_mark_eV": -4.1, "upper_mark_eV": -0.8}, "Mn 3d": {"electrons_per_atom": 5.3, "centre_eV": -3.51, "lower_mark_eV": -4.7, "upper_mark_eV": -1.9}, "Se 4p": {"electrons_per_atom": 4.8, "centre_eV": -2.83, "lower_mark_eV": -4.9, "upper_mark_eV": -0.7}, "S 3p": {"electrons_per_atom": 4.9, "centre_eV": -3.39, "lower_mark_eV": -5.3, "upper_mark_eV": -0.6}}, "states_at_the_fermi_level_per_eV_per_atom": 0.34, "mean_states_per_eV_per_atom_in_ranges_from_the_fermi_level": {"−1.5 to 0 eV": 0.68, "−0.3 to 0 eV": 0.36, "0 to 0.3 eV": 0.35, "0 to 1.5 eV": 0.26}, "shares_at_the_fermi_level_percent": {"Se 4p": 37, "S 3p": 27, "Cu 3d": 21, "Mn 3d": 11, "the rest": 4}, "states_at_the_fermi_level_per_eV_per_atom_of_its_element": {"Cu 3d": 0.43, "Mn 3d": 0.22, "Se 4p": 0.38, "S 3p": 0.56}}, "ground_state": {"method": "r²SCAN", "program": "our DFT code", "energy_above_hull_meV_per_atom": 45, "magnetic_order": "ferromagnetic"}, "notes_on_the_results": {"notes": ["Within 1.5 eV of the Fermi level the density of states, per eV and atom and averaged over about 0.1 eV, is highest (0.96) at −0.55 eV. Within 1.5 eV of the Fermi level it is lowest (0.064) at +1.15 eV."]}, "run_times": {"this_property": ["Our DFT code, r²SCAN single point with density of states (12 atoms, 400 k-points, 2,268-point k-mesh for the density of states, spin-polarised): 4.2 min on 16 vCPUs (Intel Xeon)."]}}